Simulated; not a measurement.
{"material": "amorphous C₆₈H₃₂ at 1.969 g/cm³", "family": "covalent amorphous films", "design": {"base": "C", "second": "H", "second_percent": 32, "third": null, "third_percent": 0, "fourth": null, "fourth_percent": 0, "packing": 72}, "nominal_atomic_percent": {"C": 68.0, "H": 32.0}, "method": "One cell of this glass, which learned potentials quenched from the melt and DFT then relaxed. One cell's values scatter about the glass's. Springs hindered gas molecules from forming while it was hot, and where there is Si they also hinder any O from bonding to C or H. The density is an input. So fast a quench leaves far more dangling bonds than a real film has, and the composition may really crystallise or unmix. VASP then calculated the cells in r²SCAN+rVV10 at one k-point, without spin. A cell counts as relaxed if no force is over 0.15 eV/Å. A learned potential proposes how the ions follow a strain or a field, and directions in which it slides are pinned. That can leave one cell's modulus a fifth too high. The moduli are Voigt's averages, an upper bound. Neighbours are counted within 0.4 Å of the sum of their covalent radii but not across four-membered rings, and their means are over the atoms other than hydrogen. The mean bond length averages each kind of bond's median, and leaves out bonds to hydrogen. The formation energy is from the elements' crystals and molecules, whose runs had their own cutoff and k-meshes, with no correction. The electrons' responses are plain r²SCAN's. The spectrum is of independent electrons on a finer mesh, with the empty bands raised by HSE06's shift. The index is at 633 nm, from ε∞ in a finite field, with that spectrum's dispersion. A defect's absorption can pull a cell's index below √ε∞.", "check_against_measurements": {"summary": "Against measurements on deposited films, at their measured densities, this method's mean error, and its root-mean-square error in a change, were: Young's modulus 15% high and 31% (9 cases, and 4 with no value); index 31% high and 76% (10 cases, and 7 with no value); dielectric constant κ 4% low and 23% (13 cases, and 1 with no value). Over amorphous materials of all sorts, they were 1% high and 2% for 50 bond lengths, and 1% high and 13% for 53 coordination numbers. The index did no better than predicting no change. No formation energy or thermal conductivity was compared.", "properties": {"Young's modulus": {"bar": "missed, with an error in a change of 31%, against a bar of 22% and 143% for predicting no change", "least_change_taken_as_resolved": "37%"}, "dielectric constant κ": {"bar": "missed, with an error in a change of 23%, against a bar of 15% and 40% for predicting no change", "least_change_taken_as_resolved": "27%"}, "mean bond length": {"bar": "missed, with an error in a change of 2.7% among films, against a bar of 2% and 22% for predicting no change", "least_change_taken_as_resolved": "4%"}, "mean coordination number": {"bar": "missed, with an error in a change of 13% (15% among films), against a bar of 10% and 69% for predicting no change", "least_change_taken_as_resolved": "17%"}}, "failed": {"refractive index": "an error in a change of 76%, against a bar of 3.5% and 18% for predicting no change"}}, "atoms_in_the_cell": {"C": 89, "H": 42}, "density_g_per_cm3": 1.969, "youngs_modulus_gpa": 148.164, "mean_coordination": 3.281, "mean_bond_length_angstrom": 1.473, "formation_energy_ev_per_atom": 0.293, "pressure_gpa": 4.792, "bulk_modulus_gpa": 107.902, "shear_modulus_gpa": 58.28, "hse06_gap_between_levels_at_gamma_ev": 0.241, "failures": ["It gave no response to a field. Its gap in r²SCAN is under 0.25 eV, which is too narrow for a finite field."], "structure_from_the_learned_potential": {"cubic_cell_side_angstrom": 9.786, "positions_angstrom": {"C": [[5.989, 0.349, 5.78], [3.944, 3.842, 8.097], [1.378, 3.381, 8.316], [8.719, 1.846, 2.535], [2.84, 1.414, 5.535], [3.728, 8.048, 1.993], [6.034, 8.258, 7.544], [1.661, 0.311, 3.669], [3.681, 8.161, 9.469], [8.72, 9.715, 7.329], [7.467, 1.2, 2.675], [9.732, 3.668, 8.308], [5.048, 0.889, 7.959], [6.008, 5.009, 2.562], [7.899, 5.743, 5.412], [7.917, 9.695, 0.703], [5.029, 8.45, 0.051], [1.601, 7.339, 0.759], [0.251, 5.731, 2.552], [9.189, 0.523, 0.578], [6.092, 8.422, 9.033], [7.211, 1.837, 8.286], [3.513, 5.908, 4.823], [7.887, 2.462, 7.07], [2.902, 2.413, 3.322], [1.33, 1.625, 1.437], [1.805, 5.816, 0.591], [3.849, 3.5, 5.473], [2.906, 7.993, 0.776], [0.448, 0.381, 9.357], [3.764, 3.112, 6.783], [0.067, 3.098, 5.901], [3.035, 5.188, 1.223], [5.385, 4.128, 3.682], [6.096, 9.777, 7.231], [3.204, 2.477, 4.645], [6.515, 1.747, 3.719], [1.764, 5.941, 6.607], [2.461, 4.164, 8.552], [8.371, 6.236, 1.042], [9.368, 7.592, 5.415], [7.18, 0.066, 1.892], [3.227, 1.77, 6.815], [4.725, 6.9, 1.841], [6.177, 8.836, 2.415], [9.168, 3.046, 7.207], [8.056, 7.056, 3.352], [3.009, 6.297, 6.233], [8.989, 2.316, 4.962], [1.217, 5.758, 3.53], [1.303, 6.15, 7.964], [5.076, 8.392, 1.494], [3.835, 7.145, 7.092], [8.838, 6.457, 2.398], [7.439, 0.325, 8.035], [8.828, 4.629, 8.975], [5.127, 7.351, 6.825], [7.608, 4.929, 8.457], [0.288, 9.73, 8.027], [2.914, 1.166, 9.351], [2.021, 0.399, 4.986], [1.199, 9.338, 5.782], [5.372, 4.714, 1.222], [7.413, 9.049, 9.255], [5.694, 1.995, 8.428], [5.045, 3.164, 8.99], [6.722, 7.46, 2.951], [9.072, 2.875, 3.545], [6.679, 1.321, 5.153], [0.652, 9.013, 3.528], [2.861, 9.36, 7.44], [7.716, 2.104, 5.748], [8.414, 6.798, 4.75], [5.599, 3.612, 0.433], [0.352, 8.605, 4.943], [4.531, 4.665, 4.887], [9.637, 1.382, 1.601], [1.929, 5.482, 8.939], [5.813, 6.493, 2.693], [5.866, 2.897, 3.661], [0.564, 5.092, 1.242], [4.403, 5.769, 0.892], [1.667, 0.963, 0.094], [2.336, 5.713, 4.027], [9.138, 5.328, 0.425], [3.496, 0.826, 7.985], [3.15, 8.029, 8.115], [2.256, 1.22, 2.656], [1.367, 9.466, 7.167]], "H": [[3.608, 1.679, 0.218], [7.741, 2.219, 9.157], [9.403, 1.301, 4.874], [4.073, 6.759, 4.42], [7.433, 6.63, 0.691], [8.538, 8.704, 6.996], [1.105, 2.78, 5.909], [6.986, 5.661, 8.944], [0.957, 7.724, 9.76], [4.35, 4.838, 7.895], [4.457, 6.038, 9.619], [7.019, 7.891, 7.25], [8.858, 0.465, 6.406], [0.509, 6.859, 8.177], [3.357, 8.324, 2.971], [2.166, 7.626, 8.264], [1.548, 2.682, 1.279], [8.222, 5.559, 6.426], [3.099, 0.698, 2.163], [6.349, 2.931, 0.825], [2.964, 5.163, 2.295], [0.313, 3.208, 3.403], [7.065, 4.757, 2.527], [3.217, 3.204, 2.661], [8.454, 3.768, 3.45], [9.523, 7.332, 6.45], [5.27, 5.006, 5.619], [3.304, 9.239, 6.456], [3.025, 4.154, 0.879], [1.096, 5.51, 5.884], [5.694, 9.343, 3.258], [5.212, 9.605, 5.239], [0.074, 4.138, 5.564], [8.157, 8.303, 8.956], [1.103, 8.137, 3.065], [0.807, 4.039, 1.328], [7.18, 4.459, 7.592], [1.553, 2.421, 7.86], [9.562, 9.259, 2.932], [1.063, 7.523, 1.668], [5.608, 6.84, 5.999], [7.211, 5.044, 4.966]]}}, "structure_relaxed_by_dft": {"cubic_cell_side_angstrom": 9.786, "positions_angstrom": {"C": [[6.011, 0.364, 5.768], [3.978, 3.856, 8.105], [1.418, 3.398, 8.297], [8.678, 1.851, 2.522], [2.905, 1.403, 5.519], [3.707, 8.027, 2.024], [6.021, 8.255, 7.54], [1.709, 0.304, 3.659], [3.657, 8.155, 9.486], [8.713, 9.674, 7.316], [7.418, 1.192, 2.648], [9.753, 3.67, 8.301], [5.071, 0.894, 7.958], [6.049, 5.012, 2.634], [7.9, 5.762, 5.404], [7.908, 9.687, 0.686], [5.014, 8.448, 0.055], [1.58, 7.314, 0.773], [0.217, 5.692, 2.546], [9.169, 0.534, 0.564], [6.086, 8.398, 9.034], [7.243, 1.832, 8.287], [3.474, 5.963, 4.823], [7.913, 2.47, 7.064], [2.868, 2.459, 3.327], [1.318, 1.622, 1.441], [1.808, 5.798, 0.608], [3.811, 3.535, 5.467], [2.887, 7.97, 0.797], [0.439, 0.392, 9.332], [3.782, 3.127, 6.779], [0.126, 3.045, 5.897], [3.034, 5.157, 1.242], [5.344, 4.14, 3.687], [6.109, 9.77, 7.22], [3.205, 2.5, 4.638], [6.496, 1.748, 3.712], [1.73, 5.947, 6.61], [2.492, 4.182, 8.547], [8.367, 6.248, 1.019], [9.389, 7.616, 5.409], [7.16, 0.054, 1.871], [3.281, 1.77, 6.803], [4.713, 6.899, 1.876], [6.169, 8.832, 2.414], [9.199, 3.037, 7.204], [8.074, 7.086, 3.348], [2.98, 6.306, 6.246], [9.032, 2.28, 4.957], [1.179, 5.768, 3.521], [1.278, 6.13, 7.97], [5.059, 8.372, 1.506], [3.811, 7.14, 7.109], [8.819, 6.458, 2.376], [7.441, 0.315, 8.024], [8.828, 4.606, 8.97], [5.098, 7.365, 6.82], [7.592, 4.888, 8.459], [0.284, 9.713, 8.018], [2.919, 1.167, 9.358], [2.105, 0.364, 4.967], [1.242, 9.342, 5.774], [5.414, 4.716, 1.255], [7.413, 9.033, 9.244], [5.724, 1.998, 8.433], [5.078, 3.171, 9.002], [6.726, 7.477, 2.954], [9.073, 2.859, 3.547], [6.724, 1.336, 5.15], [0.649, 9.041, 3.519], [2.878, 9.372, 7.442], [7.753, 2.107, 5.746], [8.436, 6.814, 4.743], [5.65, 3.623, 0.446], [0.352, 8.643, 4.934], [4.451, 4.705, 4.839], [9.608, 1.382, 1.591], [1.938, 5.487, 8.947], [5.829, 6.496, 2.732], [5.784, 2.875, 3.665], [0.543, 5.053, 1.247], [4.412, 5.753, 0.931], [1.668, 0.961, 0.091], [2.283, 5.822, 4.039], [9.131, 5.312, 0.413], [3.517, 0.842, 7.983], [3.125, 8.038, 8.123], [2.242, 1.257, 2.66], [1.383, 9.496, 7.155]], "H": [[3.624, 1.644, 0.252], [7.777, 2.193, 9.168], [9.41, 1.253, 4.847], [4.056, 6.822, 4.46], [7.461, 6.691, 0.634], [8.512, 8.652, 7.023], [1.153, 2.694, 5.928], [6.918, 5.545, 8.989], [0.946, 7.691, 9.761], [4.402, 4.847, 7.892], [4.477, 6.03, 9.658], [7.001, 7.866, 7.235], [8.847, 0.39, 6.372], [0.476, 6.836, 8.184], [3.332, 8.343, 2.994], [2.135, 7.663, 8.27], [1.528, 2.678, 1.266], [8.193, 5.593, 6.433], [3.118, 0.766, 2.177], [6.412, 2.939, 0.824], [2.953, 5.119, 2.317], [0.319, 3.17, 3.367], [7.114, 4.759, 2.623], [3.141, 3.266, 2.667], [8.471, 3.771, 3.497], [9.536, 7.359, 6.448], [5.238, 5.051, 5.525], [3.342, 9.243, 6.47], [3.032, 4.124, 0.882], [1.062, 5.543, 5.867], [5.699, 9.348, 3.263], [5.216, 9.646, 5.219], [0.169, 4.084, 5.558], [8.175, 8.291, 8.958], [1.061, 8.16, 3.032], [0.787, 3.998, 1.313], [7.203, 4.466, 7.548], [1.586, 2.412, 7.893], [9.559, 9.332, 2.939], [1.023, 7.504, 1.675], [5.559, 6.873, 5.968], [7.205, 5.063, 4.954]]}}, "run_times": ["melt and quenches on learned NEPs in LAMMPS, and an anneal on PET-MAD-S 1.6, 6 runs (131 to 132 atoms): 6,972 to 8,831 s each on 4 vCPUs (AMD EPYC).", "r²SCAN+rVV10 relaxation in VASP, 5 runs (131 to 132 atoms): 279 to 1,771 s each on 16 vCPUs (AMD EPYC, Intel Xeon).", "a step, with no result, 3 runs: 52 to 192 s each on 16 vCPUs (AMD EPYC).", "r²SCAN+rVV10 elastic constants in VASP, 5 runs (131 to 132 atoms): 604 to 3,308 s each on 16 vCPUs (AMD EPYC, Intel Xeon).", "HSE06 levels in VASP, 3 runs (131 atoms): 63 to 407 s each on 16 vCPUs (AMD EPYC, Intel Xeon).", "r²SCAN optical spectrum in VASP, 3 runs (131 atoms): 272 to 1,010 s each on 16 vCPUs (AMD EPYC, Intel Xeon)."]}